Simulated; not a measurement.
{"formula": "C11H9ClN2", "space_group": "P-1", "property": "orbital make-up of the electronic states", "method": {"name": "r²SCAN+rVV10, with Löwdin's projections of the states", "program": "our DFT code", "known_error": "In our tests on 61 crystals, our DFT code and VASP agreed within 0.05 eV on a centre and 1 point on a share nine times in ten, but another choice of orbitals often changes a share by 10 to 60% of itself, and typically moves a centre by 0.1 eV, or by 0.3 for an early metal's d and 0.7 for a metal's p."}, "notes": ["Our DFT code projects the states on free atoms' orbitals, made orthogonal by Löwdin's method, and our own script averages over energy, so counts and shares are approximate.", "A shell's centre is the mean energy of the middle 80% of its filled states, over all its element's atoms, and its marks are the means around their 10% and 90% points. Its count includes its share of the bonds, so a formally empty shell has one too.", "Energies are from the valence-band top, and states are counted down to −12 eV. A shell may have gaps between its marks, so its centre is a mean and needn't be a level. Weight in a distant band can pull a mark far out, and the centre too.", "The shares of the highest filled and the lowest empty state are means over any states that are degenerate with them. Those within 0.3 eV can differ, since a flatter band nearby can outweigh that state.", "The rest of the states lies in shells that aren't named, such as most elements' outer s, or in no orbital, as between the atoms.", "The remaining notes are on the crystal's structure and ground state.", "In a crystal of molecules, the gap in r²SCAN+rVV10 was typically 35 to 45% narrower than by G₀W₀ in our tests."], "caution": "Some of these results are doubtful; see the notes after them.", "values": {"filled_shells": {"C 2p": {"electrons_per_atom": 2.8, "centre_eV": -5.56, "lower_mark_eV": -10.2, "upper_mark_eV": -1.6}, "H 1s": {"electrons_per_atom": 0.7, "centre_eV": -6.72, "lower_mark_eV": -10.6, "upper_mark_eV": -4.1}, "N 2p": {"electrons_per_atom": 3.7, "centre_eV": -5.23, "lower_mark_eV": -10.6, "upper_mark_eV": -1.0}, "Cl 3p": {"electrons_per_atom": 5.1, "centre_eV": -3.97, "lower_mark_eV": -7.1, "upper_mark_eV": -2.2}}, "shares_within_0.3_eV_of_the_valence_band_top_percent": {"C 2p": 61, "N 2p": 37, "the rest": 1}, "shares_within_0.3_eV_of_the_conduction_band_bottom_percent": {"C 2p": 72, "N 2p": 19, "H 1s": 1, "the rest": 7}, "shares_of_the_highest_filled_state_percent": {"C 2p": 61, "N 2p": 37, "the rest": 1}, "shares_of_the_lowest_empty_state_percent": {"C 2p": 69, "N 2p": 19, "H 1s": 1, "the rest": 10}}, "structure": {"cell": {"a": 3.775, "b": 10.66, "c": 12.387, "alpha": 64.93, "beta": 88.11, "gamma": 88.5}, "sites": [["C", "2i", -0.0001, 0.4261, 0.2344], ["C", "2i", 0.0039, 0.6644, 0.088], ["C", "2i", 0.0965, 0.5264, 0.1224], ["C", "2i", 0.1919, 0.5312, 0.6895], ["C", "2i", 0.19, 0.2944, 0.834], ["C", "2i", 0.2186, 0.1229, 0.6937], ["C", "2i", 0.2663, 0.0358, 0.6379], ["C", "2i", 0.2898, 0.3944, 0.721], ["C", "2i", 0.339, 0.0792, 0.8106], ["C", "2i", 0.4303, 0.9069, 0.6977], ["C", "2i", 0.4649, 0.1281, 0.1869], ["H", "2i", 0.0722, 0.3182, 0.2626], ["H", "2i", 0.0884, 0.7429, 0.0019], ["H", "2i", 0.0817, 0.2211, 0.6496], ["H", "2i", 0.171, 0.0681, 0.5482], ["H", "2i", 0.2522, 0.4964, 0.0618], ["H", "2i", 0.3465, 0.1062, 0.9644], ["H", "2i", 0.3408, 0.2283, 0.1354], ["H", "2i", 0.4549, 0.3679, 0.6605], ["H", "2i", 0.47, 0.8358, 0.6567], ["N", "2i", 0.2928, 0.1558, 0.8751], ["N", "2i", 0.495, 0.9544, 0.8692], ["Cl", "2i", 0.3293, 0.6556, 0.5504]], "relaxed_in": "r²SCAN+rVV10", "starting_structure": "a measured one from the Crystallography Open Database"}, "ground_state": {"method": "r²SCAN+rVV10", "program": "our DFT code", "energy_above_hull_meV_per_atom": 247, "magnetic_order": "none"}, "notes_on_the_results": {"notes": ["What a shell has below the lowest energy that is counted, as in the 2s bands of N, O and F, is left out, so its count can be short. That limit may run through a band here, so the marks and centres of C 2p, H 1s and N 2p may depend on it."]}, "run_times": {"this_property": ["Our DFT code, r²SCAN+rVV10 single point with density of states (46 atoms, 63 k-points, 450-point k-mesh for the density of states): 1.7 min on 16 vCPUs (AMD EPYC)."]}}